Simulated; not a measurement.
{"formula": "Zr2W4Zn3C3", "space_group": "C2/c", "property": "Bader charges", "method": {"name": "r²SCAN, with Bader's analysis of the density", "program": "our DFT code", "known_error": "In our tests on over 100 crystals, our DFT code's and VASP's mean charges of an element differed by 0.01 e in the median, and by about 0.3 e at most, in perchlorates, where our DFT code's match a calculation with all the electrons."}, "notes": ["A Bader charge is not an oxidation state: in a salt it's usually smaller, and in an alloy it also counts how the atoms share the space.", "Our own script averages the atoms' charges, and gives any maximum of the density on a bond between two like atoms of a non-metal or metalloid to those atoms.", "Electrons between the atoms, as in an electride, count as an atom's unless the density has a maximum there.", "The values leave out spin–orbit coupling."], "structure": {"cell": {"a": 9.251, "b": 5.355, "c": 13.853, "beta": 103.25}, "sites": [["Zr", "8f", 0.0422, 0.0815, 0.8863], ["W", "8f", 0.1105, 0.4079, 0.0799], ["W", "8f", 0.2273, 0.4207, 0.42], ["Zn", "4e", 0, 0.4282, 0.25], ["Zn", "8f", 0.2444, 0.1583, 0.2513], ["C", "4c", 0.25, 0.25, 0], ["C", "8f", 0.0828, 0.2477, 0.4999]], "relaxed_in": "r²SCAN", "starting_structure": "a calculated one from the Open Quantum Materials Database"}, "values": {"mean_charges_e": {"Zr": 1.61, "W": 0.79, "Zn": -0.39, "C": -1.74}, "mean_basin_volumes_Å3": {"Zr": 14.3, "W": 15.1, "Zn": 15.9, "C": 10.1}}, "ground_state": {"method": "r²SCAN", "program": "our DFT code", "energy_above_hull_meV_per_atom": 74, "magnetic_order": "none"}, "run_times": {"this_property": ["Our DFT code, r²SCAN single point with Bader charges (24 atoms, 300 k-points): 59 s on 16 vCPUs (Intel Xeon)."]}}